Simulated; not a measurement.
{"formula": "CsKCdF4", "space_group": "I4mm", "property": "spin–orbit splittings at the band edges", "method": {"name": "r²SCAN with spin–orbit coupling", "program": "dft", "known_error": "In our tests on 11 semiconductors with no atom heavier than tellurium, r²SCAN's split-off energies were typically 5% under the measured ones (in Carrier and Wei, arXiv:cond-mat/0403409), while its gaps are usually too narrow, and its spin splittings have had only one test against measurement (Sakano et al., arXiv:1205.3005)."}, "notes": ["The bands, and so the gap, were made self-consistent with spin–orbit coupling, with no atom moved.", "Coordinates of k are in the reciprocal axes of the conventional cell.", "The remaining notes are on the crystal's structure and ground state.", "The gap of a halide in r²SCAN is typically 25 to 35% too narrow, by our tests."], "values": {"r²SCAN_gap_without_the_coupling_eV": 4.76, "r²SCAN_gap_with_the_coupling_eV": 4.75, "valence_top_at": "zone-boundary point k = (0.5, 0.5, 0)", "conduction_bottom_at": "Γ", "valence_spin_splitting_meV": 0, "valence_spin_splitting_coefficient_α_eV_Å": "under 0.05", "conduction_spin_splitting_meV": 0, "conduction_spin_splitting_coefficient_α_eV_Å": "under 0.05"}, "structure": {"cell": {"a": 4.428, "c": 14.052}, "sites": [["Cs", "2a", 0, 0, 0], ["K", "2a", 0, 0, 0.2879], ["Cd", "2a", 0, 0, 0.6475], ["F", "2a", 0, 0, 0.4888], ["F", "2a", 0, 0, 0.8034], ["F", "4b", 0, 0.5, 0.1574]], "relaxed_in": "r²SCAN", "starting_structure": "a calculated one from the Alexandria database"}, "ground_state": {"method": "r²SCAN", "program": "dft", "energy_above_hull_meV_per_atom": 32, "magnetic_order": "none"}, "notes_on_the_results": {"notes": ["Without the coupling, neither edge is a threefold level that lies clear of the other bands, so no split-off energy is given.", "Spins at the valence edge: the band's two branches lie within 1 meV of each other. Near the zone-boundary point k = (0.5, 0.5, 0) they have no splitting that is linear in k, or one with a coefficient under 0.05 eV Å. The fit gives about 0.018, which is too small to be resolved here.", "Spins at the conduction edge: the band's two branches lie within 1 meV of each other. Near Γ they have no splitting that is linear in k, or one with a coefficient under 0.05 eV Å."]}, "run_times": {"this_property": ["r²SCAN+SOC single point with band energies (7 atoms, 75 k-points, with a search for the band edges over many further k-points): 15 s on 16 vCPUs (Intel Xeon)."]}}